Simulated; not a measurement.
{"formula": "RbH2Cl3", "space_group": "C2/c", "property": "band gap", "method": {"name": "HSE06, without phonons or spin–orbit coupling, but for the values that name the coupling", "program": "dft"}, "structure": {"cell": {"a": 11.002, "b": 8.003, "c": 7.123, "beta": 112.91}, "sites": [["Rb", "4e", 0, 0.2308, 0.25], ["H", "8f", 0.1206, 0.332, 0.7286], ["Cl", "4e", 0, 0.8214, 0.25], ["Cl", "8f", 0.1972, 0.4456, 0.6803]], "relaxed_in": "r²SCAN", "starting_structure": "a guess, made by putting other elements into another crystal's structure, and relaxing or resizing it with learned potentials"}, "values": {"band_gap_eV": 6.79, "gap_type": "direct", "valence_top_at": "Γ", "conduction_bottom_at": "Γ", "least_direct_gap_eV": 6.79, "band_gap_with_spin_orbit_eV": 6.78}, "ground_state": {"method": "r²SCAN", "program": "dft", "energy_above_hull_meV_per_atom": 2, "band_gap_eV": 6.2, "magnetic_order": "none"}, "notes_on_the_results": {"notes": ["The gap with spin–orbit coupling is HSE06's, less the 0.01 eV that the coupling takes from the gap in r²SCAN on this structure."], "on_the_method": {"known_error": "In our tests on 19 halides to which it gave over 6 eV, HSE06 was 2 eV narrower than the measured gap on average."}}, "run_times": {"this_property": ["HSE06 single point with band energies (12 atoms, 3×3×3 k-mesh, bands at 6 k-points): 10 s on 16 vCPUs (AMD EPYC).", "r²SCAN+SOC single point with band energies (12 atoms, 36 k-points, with a search for the band edges over many further k-points): 10 s on 16 vCPUs (AMD EPYC).", "Together these used 5.3 vCPU-minutes.", "Of these, the runs added for a study of the band edges with spin–orbit coupling (methods run: r²SCAN+SOC) used 2.7 vCPU-minutes.", "A calculation may also rest on runs that weren't added for it."]}}